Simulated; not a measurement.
{"fragment": "CH3C(CH2)CH3", "formula": "C4H8", "face": "W(110)", "about": "Part of a network of reactions for the thermal atomic layer deposition of W on itself. The slab was cut from the crystal at rev-vdW-DF2's lattice (a = 3.172 Å), and is 6.7 Å thick, with its lowest 50% of atoms held. In rev-vdW-DF2's tests of this slab with Cl, CO and an adatom, a finer k-mesh than the energies' moved an energy of adsorption by up to 0.04 eV (2.1%), a wider cell (where the site was the same) by 0.010 eV (0.5%), and more held layers by 0.02 eV (0.8%), where the percentages are of those energies' mean size.", "method": "Plane-wave PAW DFT. rev-vdW-DF2 made the structures and vibrations, from starts that learned potentials proposed, and r²SCAN+rVV10, optB88-vdW and RPBE are single points on those structures. optB88-vdW is close kin to rev-vdW-DF2, so their agreement shows little, and RPBE has no dispersion, so it binds large fragments too weakly. A star marks what is adsorbed. Each fragment is alone in its cell on a clean face, where a film that grows is crowded and rough. Energies are electronic, with no zero-point energy unless they say so. The slab is W64, with its lowest 32 atoms held, in a cell of 1.14 nm² by 25 Å, with a dipole correction. Its k-mesh is 3×3 for structures and 3×3 for energies, which are extrapolated from a Gaussian smearing of 0.2 eV. Each energy had a search for lower electronic states. rev-vdW-DF2's also tested for a magnet, and the other methods have spin only where it found one. Free molecules and solids were relaxed in rev-vdW-DF2 too, in cells and meshes of their own, and each method has one cutoff for them and the slab. Atoms count as bonded within 1.22 times the sum of their covalent radii plus 0.1 Å, and hollows of different stacking aren't told apart. Wavenumbers are with the slab held still, so by the reduced mass the stretch of a bond to one of its atoms is too low, by up to about half where that atom is much the lighter.", "search": "The learned potential PET-MAD relaxed 112 starts, which were made by docking it at random sites. It then tried 64 changes to the lowest. Another learned potential relaxed 144 more starts. DFT relaxed 3 of the proposed structures.", "known_errors": ["Against 9 binding energies of H, O and small molecules on Ru, Rh and Ir, derived from measurements, the mean absolute error was 0.33 eV (29% of the mean size) in rev-vdW-DF2, 0.49 (43%) in r²SCAN+rVV10, 0.33 (29%) in optB88-vdW and 0.29 (25%) in RPBE. In rev-vdW-DF2, all of them were too strong. RPBE's error is mostly that of NH₃ and two alkanes, which it binds too weakly or not at all. In rev-vdW-DF2, 7 differences between them of over 0.2 eV (0.61 on average) were 25% off, and 100% had the right sign. So rev-vdW-DF2 missed our pass mark (0.2 eV and 25%, with differences under 50% off and 85% right in sign). Trends between faces are barely tested. No measured case had a halogen, a precursor or a large ligand, or was on Mo or a compound.", "A random 75 early fragments were searched again, about three times as hard and from another seed. In rev-vdW-DF2 that found a state over 0.1 eV lower (3% of a mean formation energy) in 6 of them, by at most 0.8 eV. The larger ones among them had had about 50 to 65 starts on PET-MAD, where later ones have 112."], "adsorption_energy_eV": {"reaction": "CH3C(CH2)CH3(g) → CH3C(CH2)CH3*", "rev-vdW-DF2": -1.7, "r²SCAN+rVV10": -2.02, "optB88-vdW": -1.58, "RPBE": -0.5, "range": "1.52 eV, 105% of their mean size (0.44 eV without RPBE)", "signs": "agree"}, "formation_energy_eV": {"reaction": "4 CH4(g) → CH3C(CH2)CH3* + 4 H2(g)", "rev-vdW-DF2": 1.59, "r²SCAN+rVV10": 1.68, "optB88-vdW": 1.69, "RPBE": 3.18, "range": "1.59 eV, 78% of their mean size (0.10 eV without RPBE)", "signs": "agree"}, "desorption": {"about": "Whole, by detailed balance with an ideal gas, assuming that every collision sticks with no barrier, on 15 sites a nm². It may react sooner. The adsorbate's atoms vibrate harmonically on a rigid slab, with imaginary modes and those under 50 cm⁻¹ raised to that, which understates the entropy of what is loosely bound.", "°C": [200, 300, 400], "rev-vdW-DF2_zero_point_change_on_adsorbing_eV": -0.07, "free_energy_of_adsorption_at_10_Pa_eV": {"rev-vdW-DF2": [-0.43, -0.15, 0.12], "r²SCAN+rVV10": [-0.75, -0.47, -0.19], "optB88-vdW": [-0.31, -0.03, 0.24], "RPBE": [0.77, 1.05, 1.32]}, "log10_rate_constant_per_s": {"rev-vdW-DF2": [-0.6, 2.6, 4.9], "r²SCAN+rVV10": [-3.9, -0.1, 2.5], "optB88-vdW": [0.7, 3.7, 5.8], "RPBE": [12.2, 13.2, 13.9], "range": [16.1, 13.3, 11.4], "range_without_RPBE": [4.6, 3.8, 3.3]}}, "in_rev-vdW-DF2": {"bonded": "C to 3 W; H to 1 W; C to 1 W", "bonds_to_the_slab_Å": {"C1–W(s)": [2.32, 2.36, 2.39], "H2–W(s)": [2.08], "C4–W(s)": [2.21]}, "own_bonds_Å": {"C1–H2": 1.16, "C1–C4": 1.51, "C4–C5": 1.52, "C4–C9": 1.52}, "bader_charge_e": -0.74, "bader_charges_e": {"C1": -0.52, "C4": -0.2, "C5": 0.02, "C9": 0.02}, "work_function_eV": {"clean": 5.02, "with_it": 4.45}, "d_band_centre_of_the_bonded_atoms_when_clean_eV": 0.0, "largest_move_of_a_slab_atom_Å": 0.12, "wavenumbers_cm-1": "66 123 162 227 236 252 299 348 413 459 482 657 754 913 939 959 1003 1028 1106 1160 1185 1263 1331 1347 1373 1418 1422 1437 2375 2556 2695 2875 2878 2944 2996 3004", "poses_and_their_eV_above_it_on_the_structures_mesh": [["C to 3 W; H to 1 W; C to 1 W", 0.0], ["C to 3 W; C to 1 W", 0.19]], "structure_Å": "C1 0.00 0.00 1.70; H2 -0.20 -1.09 2.01; H3 -0.88 0.59 2.11; C4 1.31 0.48 2.28; C5 2.14 -0.62 2.91; H6 2.20 -1.56 2.29; H7 1.70 -0.96 3.87; H8 3.18 -0.29 3.09; C9 1.20 1.68 3.20; H10 0.54 2.46 2.80; H11 0.81 1.38 4.19; H12 2.19 2.14 3.36; W(s) -0.30 -1.67 0.02; W(s) -1.28 0.94 0.01; W(s) 1.51 0.89 0.12"}, "run_times": ["a search for a fragment's poses with the learned potential PET-MAD (76 atoms): 493 s on 16 vCPUs (Intel Xeon).", "relaxations with a learned potential, and not DFT (76 atoms): 21 s on one shared H100.", "rev-vdW-DF2 relaxation of a slab, 4 runs (64 to 76 atoms): 78 to 1,416 s each on 16 vCPUs (Intel Xeon).", "rev-vdW-DF2 single point on a slab, with a search for lower electronic states, 3 runs (64 to 76 atoms): 122 to 332 s each on 16 vCPUs (AMD EPYC, Intel Xeon).", "r²SCAN+rVV10 single point on a slab, with a search for lower electronic states, 2 runs (64 to 76 atoms): 151 to 210 s each on 16 vCPUs (AMD EPYC).", "optB88-vdW single point on a slab, with a search for lower electronic states, 2 runs (64 to 76 atoms): 45 to 72 s each on 16 vCPUs (AMD EPYC, Intel Xeon).", "RPBE single point on a slab, with a search for lower electronic states, 2 runs (64 to 76 atoms): 29 to 58 s each on 16 vCPUs (AMD EPYC).", "rev-vdW-DF2 force constants of an adsorbate by finite differences in the DFT code, 2 runs (76 atoms): 933 to 1,980 s each on 16 vCPUs (AMD EPYC, Intel Xeon)."]}